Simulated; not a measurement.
{"formula": "ZrTi2Cu", "space_group": "Immm", "property": "plasma frequency and Fermi velocity", "method": {"name": "r²SCAN", "program": "The DFT code and BoltzTraP2 26.3.1", "known_error": "In our tests on 28 metals, its plasma frequencies missed the measured ones by 13% in the median and were mostly too high, most of all in the magnets Fe and FeSn, at 1.7 and 2.6 times the measured."}, "notes": ["BoltzTraP2 interpolated the bands from 1178 irreducible k-points. The sums over the Fermi surface are at 300 K, without spin–orbit coupling. The plasma frequency is Drude's, unscreened. All electrons are taken to have one mean free path λ, which isn't calculated. Correlations that make electrons heavier are left out.", "These are the figures of the magnetic order that is given, and can change much with that order.", "The remaining notes are on the crystal's structure and ground state.", "r²SCAN can give a metal moments that are too large, or that the real one lacks, and can choose the wrong order."], "structure": {"cell": {"a": 3.206, "b": 4.524, "c": 9.621}, "sites": [["Zr", "2a", 0, 0, 0], ["Ti", "4j", 0.5, 0, 0.2721], ["Cu", "2c", 0.5, 0.5, 0]], "relaxed_in": "r²SCAN", "starting_structure": "a calculated one from the Alexandria database"}, "values": {"plasma_frequency_eV": 3.45, "rms_fermi_velocity_1e5_m_per_s": 2.94, "resistivity_times_mean_free_path_1e-16_ohm_m2": 12.9, "lowest_plasma_frequency_eV": 3.04, "highest_plasma_frequency_eV": 3.95, "resistivity_times_mean_free_path_along_best_axis_1e-16_ohm_m2": 10.2, "resistivity_times_mean_free_path_along_worst_axis_1e-16_ohm_m2": 15.4, "spin_polarisation_of_current_percent": 1}, "ground_state": {"method": "r²SCAN", "program": "dft", "energy_above_hull_meV_per_atom": 97, "magnetic_order": "ferromagnetic", "kind_of_order_is_decided_in_this_method": null}, "notes_on_the_results": {"notes": ["The plasma frequency is 3.95 eV along a, 3.29 along b and 3.04 along c, with a root mean square of 3.45.", "The resistivity times λ is 10.2 × 10⁻¹⁶ Ω m² along a, 14.1 along b and 15.4 along c, with a harmonic mean of 12.9.", "The mean plasma frequency is 2.45 eV for the majority spin and 2.43 eV for the minority spin, which add in squares. In these sums the two spins have 0.46 and 0.45 states per eV and atom, with root-mean-square velocities of 2.93 and 2.96 × 10⁵ m/s. With one relaxation time, the current's spin polarisation is 1%, in favour of the majority spin.", "The remaining notes are on the crystal's structure and ground state.", "Another kind of magnetic order may lie about as low."]}, "run_times": {"this_property": ["r²SCAN single point with band energies, 5 runs (4 atoms, 3,456 k-points, spin-polarised): from 43 s (bands at 320 k-points) to 1.7 min (bands at 1,178 k-points) on 4 vCPUs (Intel Xeon), summing to 5.6 min.", "BoltzTraP2, band interpolation and Boltzmann transport, 3 runs (4 atoms, 9 bands): from 7 s (188 irreducible k-points) to 15 s (1,178 irreducible k-points) on 4 vCPUs (AMD EPYC), summing to 29 s.", "Together these used 24 vCPU-minutes."]}}